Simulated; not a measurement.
{"formula": "Co2Pt3Cu", "space_group": "P4/mmm", "property": "plasma frequency and Fermi velocity", "method": {"name": "r²SCAN", "program": "The DFT code and BoltzTraP2 26.3.1", "known_error": "In our tests on 28 metals, its plasma frequencies missed the measured ones by 13% in the median and were mostly too high, most of all in the magnets Fe and FeSn, at 1.7 and 2.6 times the measured."}, "notes": ["BoltzTraP2 interpolated the bands from 255 irreducible k-points. The sums over the Fermi surface are at 300 K, without spin–orbit coupling. The plasma frequency is Drude's, unscreened. All electrons are taken to have one mean free path λ, which isn't calculated. Correlations that make electrons heavier are left out.", "These are the figures of the magnetic order that is given, and can change much with that order.", "The remaining notes are on the crystal's structure and ground state.", "r²SCAN puts the magnetic metals Cr, Fe and Co too low in energy beside many of their compounds, so one that has been made can seem unstable, most of all where that element is among its competing phases.", "r²SCAN can give a metal moments that are too large, or that the real one lacks, and can choose the wrong order."], "structure": {"cell": {"a": 2.704, "c": 10.981}, "sites": [["Co", "2g", 0, 0, 0.1688], ["Pt", "1c", 0.5, 0.5, 0], ["Pt", "2h", 0.5, 0.5, 0.3316], ["Cu", "1b", 0, 0, 0.5]], "relaxed_in": "r²SCAN", "starting_structure": "a calculated one from the Alexandria database"}, "values": {"plasma_frequency_eV": 6.49, "rms_fermi_velocity_1e5_m_per_s": 5.73, "resistivity_times_mean_free_path_1e-16_ohm_m2": 8.08, "lowest_plasma_frequency_eV": 5.73, "highest_plasma_frequency_eV": 6.84, "resistivity_times_mean_free_path_along_best_axis_1e-16_ohm_m2": 6.94, "resistivity_times_mean_free_path_along_worst_axis_1e-16_ohm_m2": 12.0, "spin_polarisation_of_current_percent": 47}, "ground_state": {"method": "r²SCAN", "program": "dft", "energy_above_hull_meV_per_atom": 1, "magnetic_order": "ferromagnetic"}, "notes_on_the_results": {"notes": ["The plasma frequency is 6.84 eV in the ab plane and 5.73 along c, with a root mean square of 6.49.", "The resistivity times λ is 6.94 × 10⁻¹⁶ Ω m² in the ab plane and 12.0 along c, with a harmonic mean of 8.08.", "The mean plasma frequency is 5.56 eV for the majority spin and 3.35 eV for the minority spin, which add in squares. In these sums the two spins have 0.15 and 0.50 states per eV and atom, with root-mean-square velocities of 10.1 and 3.38 × 10⁵ m/s. With one relaxation time, the current's spin polarisation is 47%, in favour of the majority spin."]}, "run_times": {"this_property": ["r²SCAN single point with band energies, 3 runs (6 atoms, 1,296 k-points, spin-polarised): from 11 s (bands at 98 k-points) to 17 s (bands at 320 k-points) on 16 vCPUs (AMD EPYC), summing to 44 s.", "BoltzTraP2, band interpolation and Boltzmann transport, 2 runs (6 atoms, 19 bands): 40 s (98 irreducible k-points) and 44 s (255 irreducible k-points) on 4 vCPUs (Intel Xeon).", "Together these used 17 vCPU-minutes."]}}